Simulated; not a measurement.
{"formula": "CaCo2C2", "space_group": "I4/mmm", "property": "optical response and colour of a metal", "method": {"name": "r²SCAN", "program": "dft", "known_error": "In our tests on 21 metals, its reflectance near 633 nm missed the measured one by 4 percentage points in the median, but by 19 to 28 in copper, TiN and AuAl₂, and in an earlier test by 38 in VN."}, "notes": ["The spectrum is that of independent particles, without local fields or spin–orbit coupling. The free electrons' damping isn't calculated, but taken as 0.1 eV. The transitions between bands are smeared by 0.1 eV, and their lifetimes, which would smooth peaks and dips, are left out.", "A reflectance is a flat surface's at normal incidence, and the colour is that of its mirror reflection in daylight. They and ε are means over polarisations. The film is free-standing and has that mean ε, and the sunlight is AM1.5G. The sphere is far smaller than the wavelength, and a value for a range is a mean over photon energy.", "The lowest plasmon is taken as the first energy at which ε₁ rises through zero with an ε₂ under 2, or under 5 if that zero is sharp. The strongest peak of energy loss can lie far higher. Over 8 eV ε₁ often grazes zero, so the plasmon can be many eV wide, and another zero could have counted. Its energy hasn't been tested against measurement.", "The remaining notes are on the crystal's structure and ground state.", "r²SCAN puts the magnetic metals Cr, Fe and Co too low in energy beside many of their compounds, so one that has been made can seem unstable, most of all where that element is among its competing phases."], "structure": {"cell": {"a": 3.326, "c": 10.246}, "sites": [["Ca", "2a", 0, 0, 0], ["Co", "4d", 0, 0.5, 0.25], ["C", "4e", 0, 0, 0.3431]], "relaxed_in": "r²SCAN", "starting_structure": "a calculated one from the Alexandria database"}, "values": {"unscreened_plasma_energy_of_free_electrons_eV": 3.93, "least_unscreened_plasma_energy_over_polarisations_eV": 3.65, "polarisation_of_plasmon_and_onset": "across c", "lowest_plasmon_eV": 8.17, "interband_onset_eV": null, "reflectance_percent": {"450 nm": 44, "550 nm": 50, "633 nm": 49, "650 nm": 49}, "permittivity_at_633_nm": {"ε1": 3.4, "ε2": 20}, "interband_ε2": {"0.5 eV": 17, "0.75 eV": 16, "1 eV": 15, "1.25 eV": 14, "1.5 eV": 13, "2 eV": 19, "3 eV": 9.2, "5 eV": 7.8}, "colour_CIELAB": {"L*": 75, "a*": -2, "b*": 5, "C*": 6}, "sunlight_absorbed_by_an_opaque_piece_percent": 52, "daylight_through_a_10_nm_film_percent": 27, "width_of_hyperbolic_range_eV": 0.0, "absorption_of_a_small_sphere_in_water_um2_per_um3": {"400 to 700 nm": 18, "700 to 1350 nm": 7.5}, "mean_interband_ε2_from_800_to_2500_nm": 15}, "ground_state": {"method": "r²SCAN", "program": "dft", "energy_above_hull_meV_per_atom": 105, "magnetic_order": "none"}, "notes_on_the_results": {"notes": ["The free electrons' plasma energy is 3.93 eV (4.1 across c and 3.6 along c). The plasmon is given for light polarised across c, where the crystal conducts best. That polarisation's ε₁ first rises through zero at 0.90 eV, but with an ε₂ of 20 that is too damped to count as a plasmon. The lowest zero that is sharp, or has little loss, is the plasmon at 8.17 eV.", "Up to 8 eV, the mean ε₂ of the transitions between bands has local peaks of 17 at 0.6 eV, 21 at 1.8 eV and 9.4 at 4.6 eV. For light polarised across c, the ε₂ of the transitions between bands is already over 1 at 0.3 eV, the lowest energy that is looked at, so no onset is given. A clear window, in which it stays under 1 just above the plasmon, is looked for only where the plasmon lies under 5 eV.", "At 633 nm, by axis, ε is 3.1 + 25i across c and 4.0 + 9.1i along c. Depending on the polarisation, it reflects 55% across c and 35% along c, a contrast of 20 points.", "Between 0.5 and 5 eV, a small sphere of it in water absorbs with its most prominent peak at 3.49 eV, where its cross-section for each volume is 38 μm² per μm³ and ε is −2.1 + 7.8i for the polarisation that absorbs most. The sphere's plasmon needs ε₁ near −3.5 and a small ε₂.", "From 4.59 eV to 6.84 eV, ε₁ is negative for one polarisation and positive for another, and that is the widest of several such stretches. But to count as hyperbolic it has to be larger in size than ε₂ in both, and no such range is 0.05 eV wide. Within that stretch it comes nearest at 5.32 eV, where ε is −4.3 + 6.2i across c and 8.2 + 5.3i along c."]}, "run_times": {"this_property": ["r²SCAN single point with independent-particle optics (5 atoms, 972 k-points, 486-point k-mesh for the optics, 63 bands, k·p interpolation between the k-points): 35 s on 4 vCPUs (AMD EPYC)."]}}